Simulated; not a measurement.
{"formula": "SiP", "space_group": "P-3m1", "property": "band gap under pressure", "method": {"name": "r²SCAN+rVV10, from cells of slightly less and more volume with the shape and atoms relaxed, at 0 K", "program": "dft", "known_error": "In our tests of r²SCAN on nine mostly stiff crystals without moments, the gap's dE/d ln V was on average 1.0 eV from the measured one and its dE/dP 7 meV per GPa, though a soft crystal's error per GPa can be many times that."}, "notes": ["Its molecules, chains or layers are only weakly bound to one another, so the modulus, and any slope per GPa, is rough."], "caution": "Some of these results are doubtful; see the notes after them.", "values": {"gap_slope_with_pressure_meV_per_GPa": -406, "gap_slope_with_log_volume_eV": 9.93, "least_direct_gap_slope_with_log_volume_eV": null, "hydrostatic_bulk_modulus_GPa": 24.4}, "structure": {"cell": {"a": 3.53, "c": 7.687}, "sites": [["Si", "2c", 0, 0, 0.1518], ["P", "2d", "1/3", "2/3", 0.2801]], "relaxed_in": "r²SCAN+rVV10", "starting_structure": "a calculated one from the Alexandria database"}, "ground_state": {"method": "r²SCAN+rVV10", "program": "dft", "energy_above_hull_meV_per_atom": 8, "band_gap_eV": 0.67, "magnetic_order": "none"}, "notes_on_the_results": {"notes": ["With 2% less and more volume (steps of 0.02 in ln V), and the shape and atoms relaxed, the pressure changes by +0.55 and −0.42 GPa, which is a bulk modulus of 24.4 GPa. Each 1% of volume changes a by 0.06% and c by 0.88%.", "The r²SCAN+rVV10 gap changes by −205 meV when squeezed and by +192 meV when stretched, so dE/d ln V is 9.93 eV and dE/dP is −406.4 meV per GPa.", "The least direct gap changes by −75 meV when squeezed and by +64 meV when stretched. Those make no single slope. The squeezed side alone gives a dE/d ln V of 3.76 eV and the stretched side 3.22, and neither counts as a result.", "The remaining notes are on the crystal's structure and ground state.", "The crystal lies 8 meV per atom above another structure of this formula, a measured one (COD 7229436) in space group Cmc2_1.", "At its size, the gap in r²SCAN+rVV10 is typically 20 to 40% too narrow, by our tests, and can be under half the real one."]}, "run_times": {"this_property": ["r²SCAN+rVV10 relaxation in a fixed cell, 5 runs (4 atoms, 540 k-points): from 7 s (1 step) to 18 s (4 steps) on 4 vCPUs (Intel Xeon), summing to 62 s.", "r²SCAN+rVV10 single point with band energies, 3 runs (4 atoms, bands at 53 k-points): from 6 s (144 k-points) to 7 s (300 k-points) on 4 vCPUs (Intel Xeon), summing to 20 s.", "Together these used 5.5 vCPU-minutes."]}}